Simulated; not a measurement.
{"formula": "Mg48Si34O85(OH)62", "space_group": "Pm", "property": "a first look at the mean thermal expansion and, from orthorhombic up, each axis's", "method": {"name": "quasi-harmonic phonons in a learned potential, starting from the crystal as relaxed in r²SCAN", "program": "the learned potential PET-OMAD", "settings": {"potential": "PET-OMAD"}, "in_general": "The potential, not DFT, relaxes the crystal, whose phonons are calculated with it pulled and pushed. Grüneisen's relation gives the expansion, at the volume of 0 K. A potential's phonons can change erratically with strain. Which axis expands most is often wrong. The potential gives the forces and stresses. Our own scripts relax the crystal and take its compliance and force constants by finite differences, phonopy interpolates those, and the scripts sum over the modes."}, "caution": "Some of these results are doubtful; see the notes after them.", "values": {"mean_linear_thermal_expansion_at_300_K_by_a_learned_potential_in_10⁻⁶/K": null, "mean_linear_thermal_expansion_from_300_to_1000_K_by_a_learned_potential_in_10⁻⁶/K": null, "mean_Grüneisen_parameter_at_300_K_by_a_learned_potential": null, "thermal_pressure_coefficient_at_300_K_by_a_learned_potential_in_MPa/K": null, "Reuss_bulk_modulus_at_300_K_by_a_learned_potential_in_GPa": null, "heat_capacity_at_constant_pressure_at_300_K_by_a_learned_potential_in_J/(K·mol_of_atoms)": null, "thermal_expansion_along_a_at_300_K_by_a_learned_potential_in_10⁻⁶/K": null, "thermal_expansion_along_b_at_300_K_by_a_learned_potential_in_10⁻⁶/K": null, "thermal_expansion_along_c_at_300_K_by_a_learned_potential_in_10⁻⁶/K": null}, "structure": {"cell": {"a": 7.27, "b": 9.238, "c": 43.406, "beta": 91.3}, "sites": [["Mg", "1a", 0, 0, 0], ["Mg", "1a", -0.0029, 0, 0.2498], ["Mg", "1a", 0.0213, 0, 0.1247], ["Mg", "1a", 0.827, 0, 0.6263], ["Mg", "1a", 0.8335, 0, 0.5017], ["Mg", "1a", 0.8597, 0, 0.7507], ["Mg", "1a", 0.9031, 0, 0.3765], ["Mg", "1a", 0.9339, 0, 0.8752], ["Mg", "1b", 0.0166, 0.5, 0.0623], ["Mg", "1b", 0.0154, 0.5, 0.1871], ["Mg", "1b", 0.8253, 0.5, 0.5641], ["Mg", "1b", 0.8377, 0.5, 0.6885], ["Mg", "1b", 0.8536, 0.5, 0.4391], ["Mg", "1b", 0.892, 0.5, 0.8131], ["Mg", "1b", 0.9496, 0.5, 0.3124], ["Mg", "1b", 0.9727, 0.5, 0.9375], ["Mg", "2c", -0.0111, 0.3341, 0.25], ["Mg", "2c", 0.0025, 0.3344, 1.0003], ["Mg", "2c", 0.0161, 0.1657, 0.0627], ["Mg", "2c", 0.0119, 0.1658, 0.1875], ["Mg", "2c", 0.0194, 0.3342, 0.125], ["Mg", "2c", 0.8278, 0.3342, 0.626], ["Mg", "2c", 0.8275, 0.1658, 0.5638], ["Mg", "2c", 0.8375, 0.1657, 0.6882], ["Mg", "2c", 0.8373, 0.3342, 0.5014], ["Mg", "2c", 0.8567, 0.3344, 0.7504], ["Mg", "2c", 0.8622, 0.1659, 0.4389], ["Mg", "2c", 0.893, 0.1664, 0.8125], ["Mg", "2c", 0.8975, 0.3342, 0.3759], ["Mg", "2c", 0.9341, 0.3353, 0.8753], ["Mg", "2c", 0.9551, 0.1659, 0.313], ["Mg", "2c", 0.9715, 0.1664, 0.9381], ["H", "1a", 0.1132, 0, 0.5456], ["H", "1a", 0.1179, 0, 0.6675], ["H", "1a", 0.1578, 0, 0.4242], ["H", "1a", 0.1645, 0, 0.7894], ["H", "1a", 0.2212, 0, 0.9146], ["H", "1a", 0.2366, 0, 0.2945], ["H", "1a", 0.2756, 0, 0.0395], ["H", "1a", 0.281, 0, 0.1664], ["H", "1a", 0.5619, 0, 0.5856], ["H", "1a", 0.5804, 0, 0.7119], ["H", "1a", 0.587, 0, 0.4576], ["H", "1a", 0.6449, 0, 0.8361], ["H", "1a", 0.6712, 0, 0.3316], ["H", "1a", 0.6984, 0, 0.9605], ["H", "1a", 0.7243, 0, 0.2044], ["H", "1a", 0.734, 0, 0.0826], ["H", "1b", 0.111, 0.5, 0.6065], ["H", "1b", 0.1257, 0.5, 0.4847], ["H", "1b", 0.1339, 0.5, 0.7284], ["H", "1b", 0.1989, 0.5, 0.8528], ["H", "1b", 0.1817, 0.5, 0.3573], ["H", "1b", 0.2567, 0.5, 0.9762], ["H", "1b", 0.2635, 0.5, 0.2309], ["H", "1b", 0.2839, 0.5, 0.1028], ["H", "1b", 0.5661, 0.5, 0.6487], ["H", "1b", 0.5674, 0.5, 0.5222], ["H", "1b", 0.6047, 0.5, 0.775], ["H", "1b", 0.6156, 0.5, 0.3942], ["H", "1b", 0.6686, 0.5, 0.8973], ["H", "1b", 0.6942, 0.5, 0.2648], ["H", "1b", 0.7237, 0.5, 0.0217], ["H", "1b", 0.7346, 0.5, 0.1435], ["H", "2c", 0.2227, 0.3266, 0.9148], ["H", "2c", 0.2253, 0.3276, 0.2947], ["H", "2c", 0.2567, 0.1709, 0.9784], ["H", "2c", 0.2768, 0.3265, 0.0419], ["H", "2c", 0.2635, 0.178, 0.2304], ["H", "2c", 0.2801, 0.3241, 0.1674], ["H", "2c", 0.2839, 0.1747, 0.1047], ["H", "2c", 0.5684, 0.1762, 0.5213], ["H", "2c", 0.562, 0.3249, 0.5839], ["H", "2c", 0.5657, 0.1739, 0.6465], ["H", "2c", 0.5789, 0.3272, 0.7092], ["H", "2c", 0.5871, 0.3217, 0.4583], ["H", "2c", 0.6046, 0.1703, 0.7727], ["H", "2c", 0.6272, 0.172, 0.3939], ["H", "2c", 0.6438, 0.3268, 0.8363], ["Si", "2c", 0.2076, 0.1657, 0.6068], ["Si", "2c", 0.2097, 0.3345, 0.5466], ["Si", "2c", 0.2144, 0.3343, 0.6672], ["Si", "2c", 0.2218, 0.1649, 0.4865], ["Si", "2c", 0.2306, 0.1655, 0.7274], ["Si", "2c", 0.2449, 0.3362, 0.4269], ["Si", "2c", 0.2564, 0.3353, 0.7872], ["Si", "2c", 0.3009, 0.1646, 0.8466], ["Si", "2c", 0.2926, 0.166, 0.3676], ["Si", "2c", 0.5657, 0.1646, 0.9031], ["Si", "2c", 0.5593, 0.3341, 0.3216], ["Si", "2c", 0.6057, 0.3354, 0.9626], ["Si", "2c", 0.6061, 0.1642, 0.2623], ["Si", "2c", 0.6266, 0.1654, 0.0223], ["Si", "2c", 0.6276, 0.3348, 0.2027], ["Si", "2c", 0.6373, 0.3344, 0.0825], ["Si", "2c", 0.6378, 0.1655, 0.1427], ["O", "1a", -0.0185, 0, 0.5442], ["O", "1a", -0.0138, 0, 0.6673], ["O", "1a", 0.027, 0, 0.4208], ["O", "1a", 0.033, 0, 0.7904], ["O", "1a", 0.0888, 0, 0.9147], ["O", "1a", 0.1046, 0, 0.295], ["O", "1a", 0.144, 0, 0.041], ["O", "1a", 0.1491, 0, 0.1673], ["O", "1a", 0.29, 0, 0.605], ["O", "1a", 0.3055, 0, 0.4853], ["O", "1a", 0.3115, 0, 0.7246], ["O", "1a", 0.3687, 0, 0.8383], ["O", "1a", 0.3642, 0, 0.3706], ["O", "1a", 0.4973, 0, 0.9113], ["O", "1a", 0.521, 0, 0.264], ["O", "1a", 0.5551, 0, 0.1448], ["O", "1a", 0.5453, 0, 0.0252], ["O", "1a", 0.6936, 0, 0.5843], ["O", "1a", 0.712, 0, 0.7102], ["O", "1a", 0.719, 0, 0.4578], ["O", "1a", 0.7773, 0, 0.836], ["O", "1a", 0.8032, 0, 0.3313], ["O", "1a", 0.8301, 0, 0.9599], ["O", "1a", 0.8558, 0, 0.2064], ["O", "1a", 0.8659, 0, 0.0831], ["O", "1b", -0.0057, 0.5, 0.4826], ["O", "1b", 0.0022, 0.5, 0.7288], ["O", "1b", 0.0671, 0.5, 0.8522], ["O", "1b", 0.0497, 0.5, 0.3576], ["O", "1b", 0.125, 0.5, 0.9778], ["O", "1b", 0.1315, 0.5, 0.231], ["O", "1b", 0.1522, 0.5, 0.1042], ["O", "1b", 0.2927, 0.5, 0.545], ["O", "1b", 0.2963, 0.5, 0.665], ["O", "1b", 0.3356, 0.5, 0.7827], ["O", "1b", 0.3297, 0.5, 0.4269], ["O", "1b", 0.4839, 0.5, 0.3214], ["O", "1b", 0.5262, 0.5, 0.967], ["O", "1b", 0.5442, 0.5, 0.2048], ["O", "1b", 0.5552, 0.5, 0.0848], ["O", "1b", 0.6978, 0.5, 0.6472], ["O", "1b", 0.6993, 0.5, 0.5213], ["O", "1b", 0.7363, 0.5, 0.7732], ["O", "1b", 0.7476, 0.5, 0.3939], ["O", "1b", 0.8003, 0.5, 0.8982], ["O", "1b", 0.825, 0.5, 0.2682], ["O", "1b", 0.8554, 0.5, 0.0216], ["O", "1b", 0.8663, 0.5, 0.1447], ["O", "1b", 0.9792, 0.5, 0.6058], ["O", "2c", -0.0118, 0.1661, 0.606], ["O", "2c", -0.0096, 0.3342, 0.5446], ["O", "2c", -0.0049, 0.3336, 0.6674], ["O", "2c", 0.0028, 0.1653, 0.4832], ["O", "2c", 0.0115, 0.1665, 0.7288], ["O", "2c", 0.0269, 0.3359, 0.4216], ["O", "2c", 0.0381, 0.3335, 0.7899], ["O", "2c", 0.0772, 0.1722, 0.3587], ["O", "2c", 0.0848, 0.1675, 0.8531], ["O", "2c", 0.0909, 0.3315, 0.9151], ["O", "2c", 0.0935, 0.333, 0.2945], ["O", "2c", 0.1246, 0.1667, 0.9781], ["O", "2c", 0.132, 0.1689, 0.2308], ["O", "2c", 0.1448, 0.3324, 0.0414], ["O", "2c", 0.1483, 0.3319, 0.1675], ["O", "2c", 0.152, 0.1678, 0.1044], ["O", "2c", 0.2909, 0.2588, 0.5782], ["O", "2c", 0.2936, 0.2417, 0.6381], ["O", "2c", 0.2975, 0.2405, 0.5185], ["O", "2c", 0.3054, 0.2588, 0.6981], ["O", "2c", 0.314, 0.2593, 0.4591], ["O", "2c", 0.3268, 0.2389, 0.7581], ["O", "2c", 0.3573, 0.2675, 0.8178], ["O", "2c", 0.3448, 0.2443, 0.4002], ["O", "2c", 0.4346, 0.2221, 0.8747], ["O", "2c", 0.4276, 0.244, 0.3439], ["O", "2c", 0.5069, 0.2681, 0.9317], ["O", "2c", 0.5089, 0.2653, 0.2879], ["O", "2c", 0.533, 0.2379, 0.9913], ["O", "2c", 0.537, 0.2353, 0.2295], ["O", "2c", 0.5493, 0.2603, 0.0512], ["O", "2c", 0.5512, 0.2624, 0.1705], ["O", "2c", 0.5554, 0.2393, 0.111], ["O", "2c", 0.6939, 0.3322, 0.5841], ["O", "2c", 0.6977, 0.1676, 0.647], ["O", "2c", 0.7001, 0.1681, 0.5212], ["O", "2c", 0.7109, 0.3326, 0.7098], ["O", "2c", 0.7186, 0.3311, 0.4579], ["O", "2c", 0.7366, 0.1666, 0.7728], ["O", "2c", 0.759, 0.167, 0.3943], ["O", "2c", 0.7755, 0.3316, 0.8357], ["O", "2c", 0.7825, 0.1675, 0.8972], ["O", "2c", 0.7752, 0.3281, 0.3302], ["O", "2c", 0.8244, 0.3335, 0.9603], ["O", "2c", 0.8243, 0.1639, 0.2674], ["O", "2c", 0.8458, 0.1663, 0.0215], ["O", "2c", 0.8467, 0.3347, 0.2058], ["O", "2c", 0.8572, 0.1658, 0.1444], ["O", "2c", 0.8567, 0.3339, 0.083]], "relaxed_in": "r²SCAN", "starting_structure": "a measured one from the Crystallography Open Database"}, "notes_on_the_results": {"notes": ["Thermal expansion, quasi-harmonic to first order, in the learned potential PET-OMAD, which learned PBEsol: not settled, since on a structure that the potential relaxed and DFT didn't, the crystal's phonons, averaged over its pulls and pushes, have an imaginary mode of 87i cm⁻¹ at q = (0.19, 0.08, −0.25), which has 51% of its kinetic energy on O. It may be unstable, or turn so under a slight strain, but a potential can also invent such a mode. Here q is in the reciprocal axes of the conventional cell."]}, "run_times": {"this_calculation": ["The learned potential PET-OMAD, relaxation (291 atoms): 12 min on 4 vCPUs (AMD EPYC).", "The learned potential PET-OMAD, relaxation, and quasi-harmonic phonons in supercells (291-atom unit cell): 9.2 h on 16 vCPUs (Intel Xeon).", "Together these used 148 vCPU-hours."]}}